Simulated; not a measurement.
{"formula": "CsCaCuH4", "space_group": "P2_1/m", "property": "relaxed structure and formation energy", "method": {"name": "r²SCAN", "program": "dft", "known_error": "On compounds other than oxides and halides in our tests, it missed measured formation enthalpies by 0.06 eV per atom and volumes by 1.6% on average. Its competing phases and elements may have used any of our builds. Put on one zero, their energies agreed within 0.13 meV per atom in nine of ten, but about one magnetic run in fifty ended in another state."}, "notes": ["A learned potential took the relaxation's first steps, and DFT finished it. No distortion of lower symmetry was looked for, except any that an order of spins or orbitals brings, so the crystal may be unstable against one.", "The hull is built from a list of measured and predicted phases of these elements, in the same method. Most of those were relaxed by a learned potential and then loosely by DFT, which in a few left the potential's cell as it was.", "In our tests the cohesive energies of 22 transition metals missed by 0.4 eV per atom on average, and a compound carries its elements' errors in proportion.", "The formation energy leaves out zero-point energy, which matters with so much hydrogen.", "A label such as H1 counts that element's sites, in the structure's order.", "The formation energy is relative to bcc Cs, fcc Ca, fcc Cu and H₂ molecules.", "Our list of phases has no other structure of this formula, so none was compared.", "The gap in r²SCAN is typically 20 to 30% too narrow, by our tests."], "values": {"formation_energy_eV_per_atom": -0.425, "energy_above_hull_meV_per_atom": 0, "cohesive_energy_eV_per_atom": 2.71, "band_gap_eV": 2.55, "gap_is_direct": false, "least_direct_gap_eV": 2.88, "density_g_per_cm3": 3.49, "volume_Å3_per_atom": 16.36, "magnetic_order": "none", "dimensions_of_bonding": 3, "is_polar": false, "nearest_neighbours_Å": {"Cu–H": 1.61, "Ca–H": 2.38, "Cs–H": 2.97}, "neighbours": {"Cs": "8 H at 2.97 to 3.40 Å", "Ca": "9 H at 2.38 to 2.88 Å and 1 Cu at 2.84 Å", "Cu": "4 H (1 at 1.61 and 3 at 1.62 Å) [CuH₄ tetrahedron, angles 105 to 115°]", "H1": "1 Cu at 1.62 Å, 4 Ca (1 at 2.44, 2 at 2.79 and 1 at 2.88 Å) and 1 Cs at 2.97 Å", "H2": "1 Cu at 1.61 Å, 1 Ca at 2.38 Å and 3 Cs (2 at 3.00 and 1 at 3.40 Å)", "H3": "1 Cu at 1.62 Å, 2 Ca at 2.38 and 2.53 Å and 2 Cs at 3.16 and 3.40 Å"}, "shortest_distances_of_other_pairs_Å": {"Cs–Cu": 3.5, "Ca–Ca": 3.6, "Cs–Cs": 3.98}, "lowest_mixture_of_other_formulas": [{"formula": "CsCuH2", "space_group": "C2/c", "share_of_atoms": 0.571, "formation_energy_eV_per_atom": -0.206, "structure_is_from": "our own calculations"}, {"formula": "CaH2", "space_group": "Pnma", "share_of_atoms": 0.429, "formation_energy_eV_per_atom": -0.673, "structure_is_from": "the Materials Project"}], "energy_above_that_mixture_meV_per_atom": -19}, "structure": {"cell": {"a": 5.255, "b": 5.468, "c": 8.066, "beta": 98.73}, "sites": [["Cs", "2e", 0.2436, 0.25, 0.4047], ["Ca", "2e", 0.7178, 0.25, 0.9823], ["Cu", "2e", 0.1932, 0.25, 0.8323], ["H", "2e", 0.1871, 0.25, 0.0323], ["H", "2e", 0.9049, 0.25, 0.7314], ["H", "4f", 0.3673, 0.0154, 0.7985]], "relaxed_in": "r²SCAN", "before_relaxation": {"source": "a guess, made by putting other elements into another crystal's structure, and relaxing or resizing it with learned potentials", "space_group": "P2_1/m", "cell": {"a": 5.27, "b": 5.456, "c": 8.107, "beta": 97.48}, "sites": [["Cs", "2e", 0.2362, 0.25, 0.4011], ["Ca", "2e", 0.7187, 0.25, 0.9833], ["Cu", "2e", 0.2013, 0.25, 0.8312], ["H", "2e", 0.1903, 0.25, 0.0302], ["H", "2e", 0.9164, 0.25, 0.7302], ["H", "4f", 0.3733, 0.0148, 0.7921]]}}, "notes_on_the_results": {"notes": ["Through its 9 H, Ca shares faces with 2 Ca and 1 Cu, edges with 2 Ca and 3 Cu, and corners with 4 Ca. Through its 4 H, Cu shares a face with 1 Ca, and edges with 3 Ca. That count leaves out Cs.", "The relaxed crystal is itself among the listed phases, one built by analogy with a form of KCaCuH₄.", "No moments survive from a start with parallel spins.", "The band gap is indirect, from the zone-boundary point k = (0.5, 0, 0) to Γ. The least direct gap lies at a point near k = (0, 0.06, 0). Here k is in the reciprocal axes of the conventional cell."]}, "run_times": {"relaxation_and_ground_state": ["The learned potential PET-MAD, first guess at the structure, which DFT may not use (14 atoms): 11 s on 4 vCPUs (Intel Xeon).", "r²SCAN single point, 2 runs (14 atoms): 10 s (48 k-points, spin-polarised) and 16 s (168 k-points) on 4 vCPUs (AMD EPYC).", "r²SCAN relaxation (14 atoms, 48 k-points, 5 steps): 6 s on 16 vCPUs (AMD EPYC).", "r²SCAN single point with band energies (14 atoms, 48 k-points, bands at 98 k-points): 7 s on 16 vCPUs (AMD EPYC).", "r²SCAN single point with band energies, 2 runs (14 atoms, 48 k-points): 7 s (bands at 20 k-points) and 9 s (bands at 16 k-points) on 4 vCPUs.", "Together these used 7.0 vCPU-minutes."]}}